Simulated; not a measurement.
{"material": "amorphous Hf₀.₉La₀.₁O₁.₉₅ on GaAs", "family": "amorphous insulators on silicon, germanium and other cubic channels", "design": {"channel": "GaAs", "host": "Hf", "guest": "La", "share": 0.1, "nitrogen": 0}, "what": "one periodic stack of amorphous Hf₀.₉La₀.₁O₁.₉₅ and GaAs(001), with two interfaces", "formula": "Ga48Hf38La4As40O94", "method": "A stack is periodic, with two abrupt interfaces on GaAs(001), and has no native oxide, interlayer, hydrogen or fixed charge. Both of the channel's faces end in Ga. The insulator has just enough extra anions to take the electrons of the faces' cut bonds. The insulator was melted and quenched between the faces by the learned potential PET-MAD, with every mass set to 25 u, under restraints that keep the channel whole, its back bonds free of anions, the anions apart and the film unpolarised. Then r²SCAN relaxed it for up to about eight steps at one k-point, with the channel's inner planes held, and lined up the two sides by the potentials at their atoms. The insulator's edges are medians over 6 cells of the glass alone, which PET-MAD quenched and r²SCAN relaxed. They are from PBE0 with 1/ε∞ of exact exchange, in one snapshot of PET-MAD's zero-point and 300 K vibrations. The channel's edges are HSE06's at r²SCAN's lattice, with the valence edge raised as spin–orbit coupling raises r²SCAN's. The code is our DFT code, but for the channel's lattice and spin–orbit shift and the glass's ε∞, which are VASP's.", "check_against_measurements": {"summary": "This method failed its check, against internal photoemission from one group on 12 channels and photoemission from seven groups on silicon. Between channels, a change in the insulator's conduction edge over the channel's valence edge was 0.68 eV off (root mean square), where 0.5 was allowed and predicting no change gives 0.70. A change of insulator was 0.69 eV off for electrons, against 0.64, and 0.87 for holes, against 0.92. Without silica, both were about twice as far off as predicting no change. Against internal photoemission, the conduction edges of insulators other than silica lay 0.5 eV too low on silicon, on average, and 0.5 eV too high on germanium. Barriers for holes were 0.7 eV too high on average, and Al₂O₃'s and HfO₂'s on silicon 0.9 to 2.3 eV too high. Nine of the alloy channels weren't compared, SiGe among them. The channel's gap, which the barrier for electrons subtracts, is unchecked, as are the density, the permittivity and the bonds.", "properties": {}}, "caveats": ["The potential feels no long-range field, and it sets where the ions near the interface end up, and so the interface's dipole. Melting eight pairs again in r²SCAN moved their mean barriers by up to 0.7 eV, and the standard errors leave that out.", "A stack has a gap if r²SCAN gives it over 0.3 eV at its one k-point. The others are averaged in, and the mean is unsound if they are the majority.", "By our own rule, a cell is partly crystallised if its cations' strongest Bragg peak is over half a perfect crystal's. Glassy ones have 0.15 to 0.4 of it, and some lie between.", "The hybrid's gaps of these glasses can miss those of real films by about 2 eV either way. Silica's is 9.9 eV against a measured 8.9 (Afanas'ev and Stesmans, 2000)."], "this_stack": {"electron_barrier_ev": 2.328, "hole_barrier_ev": 2.517, "r2scan_gap_at_one_k_point_ev": 1.603}, "mean_of_all_stacks": {"electron_barrier_ev": 1.984, "hole_barrier_ev": 2.861, "percent_with_a_gap": 100.0}, "partly_crystallised": false, "strongest_bragg_peak_of_the_cations": 0.244, "mean_atom_of_the_channel_faces": {"bonds_to_insulator_anions": 2.0, "bonds_to_insulator_cations": 0.0, "bonds_along_the_face": 0.0, "share_with_under_four_bonds": 0.0}, "largest_force_left_ev_angstrom": 0.1, "quench_ps": 13.8, "structure_from_learned_potential": {"lattice_angstrom": [[11.336, 0.0, 0.0], [0.0, 11.336, 0.0], [0.0, 0.0, 30.297]], "sites_fractional": [["Ga", 0.0072, 0.9749, 0.4845], ["Ga", 0.2642, 0.2956, 0.4672], ["Ga", 0.9564, 0.4778, 0.4605], ["Ga", 0.2747, 0.7785, 0.4693], ["Ga", 0.4694, 0.0102, 0.461], ["Ga", 0.7551, 0.2654, 0.4753], ["Ga", 0.4892, 0.4791, 0.4705], ["Ga", 0.7722, 0.8021, 0.4641], ["As", 0.1202, 0.3901, 0.4197], ["As", 0.3625, 0.1461, 0.4175], ["As", 0.1267, 0.8802, 0.4245], ["As", 0.3799, 0.6274, 0.4256], ["As", 0.6245, 0.3693, 0.4212], ["As", 0.8818, 0.1207, 0.4325], ["As", 0.6186, 0.8916, 0.4206], ["As", 0.8592, 0.6352, 0.4204], ["Ga", 0.9986, 0.2467, 0.3779], ["Ga", 0.2468, 0.0042, 0.3741], ["Ga", 0.0021, 0.7515, 0.3752], ["Ga", 0.2529, 0.509, 0.3748], ["Ga", 0.504, 0.2508, 0.3725], ["Ga", 0.7591, 0.0096, 0.3766], ["Ga", 0.501, 0.7492, 0.3755], ["Ga", 0.7418, 0.498, 0.3736], ["As", 0.125, 0.125, 0.3274], ["As", 0.375, 0.375, 0.3274], ["As", 0.125, 0.625, 0.3274], ["As", 0.375, 0.875, 0.3274], ["As", 0.625, 0.125, 0.3274], ["As", 0.875, 0.375, 0.3274], ["As", 0.625, 0.625, 0.3274], ["As", 0.875, 0.875, 0.3274], ["Ga", 0.0, 0.0, 0.2806], ["Ga", 0.25, 0.25, 0.2806], ["Ga", 0.0, 0.5, 0.2806], ["Ga", 0.25, 0.75, 0.2806], ["Ga", 0.5, 0.0, 0.2806], ["Ga", 0.75, 0.25, 0.2806], ["Ga", 0.5, 0.5, 0.2806], ["Ga", 0.75, 0.75, 0.2806], ["As", 0.125, 0.375, 0.2339], ["As", 0.375, 0.125, 0.2339], ["As", 0.125, 0.875, 0.2339], ["As", 0.375, 0.625, 0.2339], ["As", 0.625, 0.375, 0.2339], ["As", 0.875, 0.125, 0.2339], ["As", 0.625, 0.875, 0.2339], ["As", 0.875, 0.625, 0.2339], ["Ga", 0.0, 0.25, 0.1871], ["Ga", 0.25, 0.0, 0.1871], ["Ga", 0.0, 0.75, 0.1871], ["Ga", 0.25, 0.5, 0.1871], ["Ga", 0.5, 0.25, 0.1871], ["Ga", 0.75, 0.0, 0.1871], ["Ga", 0.5, 0.75, 0.1871], ["Ga", 0.75, 0.5, 0.1871], ["As", 0.125, 0.125, 0.1403], ["As", 0.375, 0.375, 0.1403], ["As", 0.125, 0.625, 0.1403], ["As", 0.375, 0.875, 0.1403], ["As", 0.625, 0.125, 0.1403], ["As", 0.875, 0.375, 0.1403], ["As", 0.625, 0.625, 0.1403], ["As", 0.875, 0.875, 0.1403], ["Ga", 0.9992, 0.9991, 0.0907], ["Ga", 0.2492, 0.2558, 0.0947], ["Ga", 0.9973, 0.5017, 0.0907], ["Ga", 0.2498, 0.75, 0.0936], ["Ga", 0.5112, 0.9867, 0.0955], ["Ga", 0.7558, 0.2465, 0.0908], ["Ga", 0.5046, 0.4914, 0.094], ["Ga", 0.7562, 0.7472, 0.0904], ["As", 0.1286, 0.3809, 0.0436], ["As", 0.3863, 0.1228, 0.0574], ["As", 0.1163, 0.8617, 0.0443], ["As", 0.3837, 0.6244, 0.0512], ["As", 0.6254, 0.3658, 0.0445], ["As", 0.8826, 0.1257, 0.0383], ["As", 0.6241, 0.8602, 0.0421], ["As", 0.8777, 0.6231, 0.0371], ["Ga", 0.0402, 0.2364, 0.9923], ["Ga", 0.2492, 0.0065, 0.0168], ["Ga", 0.0222, 0.7258, 0.9849], ["Ga", 0.247, 0.5283, 0.0027], ["Ga", 0.5173, 0.2101, 0.0029], ["Ga", 0.7408, 0.9957, 0.9977], ["Ga", 0.5163, 0.7027, 0.995], ["Ga", 0.7281, 0.5045, 0.995], ["O", 0.9667, 0.543, 0.6033], ["O", 0.7798, 0.5712, 0.7683], ["O", 0.6325, 0.746, 0.7457], ["O", 0.4267, 0.7662, 0.9511], ["O", 0.8589, 0.0911, 0.8938], ["O", 0.7031, 0.5803, 0.5953], ["Hf", 0.9113, 0.7037, 0.7355], ["O", 0.0302, 0.7654, 0.692], ["O", 0.7666, 0.2987, 0.8062], ["O", 0.3145, 0.0757, 0.8871], ["O", 0.694, 0.0904, 0.8343], ["La", 0.4844, 0.4257, 0.9113], ["O", 0.3418, 0.2369, 0.5675], ["O", 0.8065, 0.0695, 0.5842], ["O", 0.939, 0.1625, 0.7645], ["O", 0.1066, 0.2613, 0.7171], ["O", 0.7166, 0.4098, 0.7036], ["O", 0.3072, 0.9999, 0.7101], ["O", 0.5122, 0.0522, 0.5996], ["Hf", 0.3088, 0.4192, 0.5782], ["O", 0.6382, 0.2527, 0.6208], ["Hf", 0.4103, 0.7101, 0.6416], ["O", 0.6007, 0.5813, 0.9692], ["O", 0.4725, 0.0947, 0.8103], ["O", 0.1519, 0.4823, 0.5525], ["O", 0.2421, 0.0233, 0.7992], ["O", 0.6487, 0.2581, 0.8895], ["O", 0.4468, 0.3234, 0.8286], ["O", 0.1686, 0.6565, 0.9739], ["La", 0.8973, 0.3771, 0.7385], ["Hf", 0.4432, 0.6457, 0.8183], ["O", 0.1114, 0.533, 0.8981], ["Hf", 0.8293, 0.6604, 0.6229], ["O", 0.772, 0.9413, 0.9407], ["Hf", 0.2666, 0.183, 0.9378], ["Hf", 0.0998, 0.3637, 0.8715], ["O", 0.6568, 0.4851, 0.8612], ["Hf", 0.5215, 0.2059, 0.5652], ["O", 0.5675, 0.9727, 0.7342], ["O", 0.5248, 0.5335, 0.7731], ["Hf", 0.6551, 0.4415, 0.5602], ["Hf", 0.1852, 0.1357, 0.5599], ["O", 0.3848, 0.788, 0.5786], ["O", 0.9342, 0.33, 0.6579], ["Hf", 0.3181, 0.1851, 0.8338], ["O", 0.1857, 0.7745, 0.7655], ["Hf", 0.5969, 0.2818, 0.6869], ["O", 0.015, 0.5538, 0.7278], ["Hf", 0.8682, 0.1518, 0.8292], ["O", 0.9783, 0.6799, 0.798], ["Hf", 0.6329, 0.5652, 0.7208], ["O", 0.6465, 0.8644, 0.5422], ["Hf", 0.3623, 0.0298, 0.6433], ["O", 0.0605, 0.8594, 0.8586], ["O", 0.4067, 0.5946, 0.8789], ["O", 0.3634, 0.3983, 0.4978], ["Hf", 0.7979, 0.9019, 0.5707], ["O", 0.9802, 0.7608, 0.9274], ["O", 0.7461, 0.8282, 0.6296], ["O", 0.8677, 0.8896, 0.5012], ["O", 0.0753, 0.448, 0.8123], ["O", 0.3425, 0.0144, 0.9661], ["O", 0.0669, 0.9959, 0.7286], ["Hf", 0.6004, 0.2392, 0.8167], ["O", 0.1586, 0.1215, 0.9884], ["Hf", 0.1488, 0.5761, 0.7796], ["O", 0.177, 0.7463, 0.5187], ["Hf", 0.2581, 0.6416, 0.9115], ["Hf", 0.3836, 0.4093, 0.7554], ["O", 0.1761, 0.1986, 0.5008], ["O", 0.4164, 0.2598, 0.9577], ["O", 0.3162, 0.5263, 0.8003], ["Hf", 0.6368, 0.8429, 0.6917], ["O", 0.4959, 0.3912, 0.5776], ["O", 0.8274, 0.7662, 0.8585], ["Hf", 0.092, 0.2441, 0.6528], ["O", 0.043, 0.2417, 0.58], ["O", 0.5637, 0.6695, 0.6709], ["O", 0.2731, 0.3045, 0.8842], ["O", 0.3129, 0.0032, 0.5702], ["Hf", 0.895, 0.0455, 0.7124], ["O", 0.0991, 0.277, 0.9359], ["Hf", 0.0075, 0.6696, 0.8659], ["O", 0.956, 0.5485, 0.5151], ["Hf", 0.4848, 0.9244, 0.5527], ["O", 0.9344, 0.2961, 0.8675], ["O", 0.2136, 0.1296, 0.6305], ["O", 0.1835, 0.6708, 0.8426], ["La", 0.1504, 0.5589, 0.6632], ["O", 0.6055, 0.5272, 0.5079], ["O", 0.2411, 0.4811, 0.7279], ["Hf", 0.7487, 0.6172, 0.8314], ["O", 0.7876, 0.4144, 0.95], ["Hf", 0.4035, 0.9154, 0.9185], ["O", 0.9183, 0.7608, 0.5748], ["O", 0.5558, 0.9652, 0.89], ["Hf", 0.0589, 0.6449, 0.5544], ["O", 0.6518, 0.2742, 0.5238], ["O", 0.5579, 0.2373, 0.7512], ["O", 0.2783, 0.8221, 0.89], ["Hf", 0.1795, 0.8572, 0.705], ["O", 0.4799, 0.88, 0.6561], ["O", 0.8006, 0.6402, 0.6877], ["Hf", 0.9037, 0.9101, 0.8838], ["O", 0.8148, 0.3541, 0.5805], ["O", 0.2873, 0.713, 0.6871], ["O", 0.3487, 0.5582, 0.6155], ["Hf", 0.4344, 0.0903, 0.7424], ["Hf", 0.7891, 0.3876, 0.8877], ["O", 0.2026, 0.3738, 0.6302], ["O", 0.2268, 0.9006, 0.6398], ["O", 0.8796, 0.5378, 0.8681], ["Hf", 0.2139, 0.8537, 0.575], ["Hf", 0.9703, 0.3949, 0.5577], ["O", 0.3107, 0.23, 0.7633], ["O", 0.602, 0.7116, 0.836], ["O", 0.3245, 0.5049, 0.9498], ["O", 0.6271, 0.1123, 0.9726], ["O", 0.4897, 0.4246, 0.7001], ["La", 0.603, 0.9037, 0.8084], ["O", 0.758, 0.1642, 0.69], ["O", 0.8146, 0.8892, 0.7179], ["O", 0.3916, 0.8838, 0.4916], ["O", 0.1502, 0.7086, 0.6051], ["O", 0.8908, 0.3502, 0.4941], ["Hf", 0.2185, 0.8552, 0.8247], ["Hf", 0.8207, 0.2078, 0.6263], ["O", 0.0933, 0.9801, 0.5397], ["O", 0.5104, 0.0768, 0.5149], ["O", 0.4544, 0.1591, 0.6795], ["O", 0.3985, 0.8141, 0.8109], ["Hf", 0.1315, 0.1403, 0.7634], ["Hf", 0.6811, 0.0804, 0.9085], ["O", 0.8941, 0.9805, 0.8222], ["O", 0.1328, 0.2144, 0.8251], ["O", 0.9594, 0.0997, 0.6551]]}, "structure_after_r2scan": {"lattice_angstrom": [[11.336, 0.0, 0.0], [0.0, 11.336, 0.0], [0.0, 0.0, 30.297]], "sites_fractional": [["Ga", 0.0082, 0.9656, 0.484], ["Ga", 0.2611, 0.2962, 0.4679], ["Ga", 0.9486, 0.4784, 0.4592], ["Ga", 0.2753, 0.7718, 0.4671], ["Ga", 0.4685, 0.0058, 0.4589], ["Ga", 0.7559, 0.2576, 0.473], ["Ga", 0.4886, 0.4736, 0.4699], ["Ga", 0.7423, 0.809, 0.4755], ["As", 0.1172, 0.3905, 0.42], ["As", 0.3594, 0.146, 0.4183], ["As", 0.1264, 0.8753, 0.4236], ["As", 0.3804, 0.622, 0.4247], ["As", 0.6244, 0.3663, 0.4205], ["As", 0.8832, 0.1151, 0.4316], ["As", 0.6169, 0.8908, 0.419], ["As", 0.8468, 0.6403, 0.424], ["Ga", 0.9984, 0.2455, 0.3779], ["Ga", 0.2457, 0.003, 0.3743], ["Ga", 0.9955, 0.7465, 0.3766], ["Ga", 0.2511, 0.5062, 0.3744], ["Ga", 0.5018, 0.2488, 0.3725], ["Ga", 0.7591, 0.0078, 0.376], ["Ga", 0.4999, 0.7469, 0.3751], ["Ga", 0.7429, 0.5001, 0.3746], ["As", 0.125, 0.125, 0.3274], ["As", 0.375, 0.375, 0.3274], ["As", 0.125, 0.625, 0.3274], ["As", 0.375, 0.875, 0.3274], ["As", 0.625, 0.125, 0.3274], ["As", 0.875, 0.375, 0.3274], ["As", 0.625, 0.625, 0.3274], ["As", 0.875, 0.875, 0.3274], ["Ga", 0.0, 0.0, 0.2806], ["Ga", 0.25, 0.25, 0.2806], ["Ga", 0.0, 0.5, 0.2806], ["Ga", 0.25, 0.75, 0.2806], ["Ga", 0.5, 0.0, 0.2806], ["Ga", 0.75, 0.25, 0.2806], ["Ga", 0.5, 0.5, 0.2806], ["Ga", 0.75, 0.75, 0.2806], ["As", 0.125, 0.375, 0.2339], ["As", 0.375, 0.125, 0.2339], ["As", 0.125, 0.875, 0.2339], ["As", 0.375, 0.625, 0.2339], ["As", 0.625, 0.375, 0.2339], ["As", 0.875, 0.125, 0.2339], ["As", 0.625, 0.875, 0.2339], ["As", 0.875, 0.625, 0.2339], ["Ga", 0.0, 0.25, 0.1871], ["Ga", 0.25, 0.0, 0.1871], ["Ga", 0.0, 0.75, 0.1871], ["Ga", 0.25, 0.5, 0.1871], ["Ga", 0.5, 0.25, 0.1871], ["Ga", 0.75, 0.0, 0.1871], ["Ga", 0.5, 0.75, 0.1871], ["Ga", 0.75, 0.5, 0.1871], ["As", 0.125, 0.125, 0.1403], ["As", 0.375, 0.375, 0.1403], ["As", 0.125, 0.625, 0.1403], ["As", 0.375, 0.875, 0.1403], ["As", 0.625, 0.125, 0.1403], ["As", 0.875, 0.375, 0.1403], ["As", 0.625, 0.625, 0.1403], ["As", 0.875, 0.875, 0.1403], ["Ga", 0.0001, 0.9985, 0.0902], ["Ga", 0.2497, 0.2546, 0.0945], ["Ga", 0.9978, 0.5003, 0.0905], ["Ga", 0.2493, 0.75, 0.0938], ["Ga", 0.5113, 0.9872, 0.096], ["Ga", 0.7568, 0.2452, 0.0906], ["Ga", 0.5052, 0.4913, 0.094], ["Ga", 0.7576, 0.7451, 0.0906], ["As", 0.1293, 0.3787, 0.0436], ["As", 0.3866, 0.1215, 0.0573], ["As", 0.1178, 0.8608, 0.0434], ["As", 0.3824, 0.6245, 0.052], ["As", 0.6237, 0.3632, 0.0447], ["As", 0.8837, 0.1254, 0.038], ["As", 0.6251, 0.8615, 0.0441], ["As", 0.8774, 0.62, 0.0367], ["Ga", 0.0441, 0.2333, 0.9919], ["Ga", 0.2523, 0.0048, 0.0155], ["Ga", 0.0239, 0.722, 0.9849], ["Ga", 0.2476, 0.5256, 0.0035], ["Ga", 0.5153, 0.2072, 0.0022], ["Ga", 0.7393, 0.9957, 0.9986], ["Ga", 0.5161, 0.7108, 0.9981], ["Ga", 0.7263, 0.5016, 0.9951], ["O", 0.9713, 0.5294, 0.6011], ["O", 0.7792, 0.5266, 0.7649], ["O", 0.6913, 0.7227, 0.7437], ["O", 0.4351, 0.7756, 0.9533], ["O", 0.8561, 0.0785, 0.8925], ["O", 0.7052, 0.5673, 0.5931], ["Hf", 0.8969, 0.6923, 0.7322], ["O", 0.0254, 0.7533, 0.6904], ["O", 0.7646, 0.2866, 0.8086], ["O", 0.3129, 0.0689, 0.8858], ["O", 0.6834, 0.0903, 0.8367], ["La", 0.5041, 0.4409, 0.9204], ["O", 0.3483, 0.223, 0.5672], ["O", 0.8112, 0.0547, 0.5832], ["O", 0.9372, 0.1392, 0.7656], ["O", 0.1002, 0.2471, 0.7155], ["O", 0.7181, 0.389, 0.6979], ["O", 0.3106, 0.9788, 0.7096], ["O", 0.5175, 0.0315, 0.5969], ["Hf", 0.3152, 0.4072, 0.5766], ["O", 0.6419, 0.2314, 0.619], ["Hf", 0.4099, 0.6986, 0.6422], ["O", 0.5959, 0.5841, 0.9735], ["O", 0.4687, 0.0845, 0.8099], ["O", 0.155, 0.4687, 0.5504], ["O", 0.2346, 0.0092, 0.7998], ["O", 0.6359, 0.2543, 0.8893], ["O", 0.4355, 0.3171, 0.8185], ["O", 0.1672, 0.6494, 0.9738], ["La", 0.9004, 0.3638, 0.7352], ["Hf", 0.4464, 0.6347, 0.8189], ["O", 0.1032, 0.52, 0.8979], ["Hf", 0.8344, 0.6443, 0.6195], ["O", 0.7686, 0.9363, 0.9426], ["Hf", 0.2698, 0.1815, 0.9361], ["Hf", 0.0941, 0.3504, 0.8698], ["O", 0.6518, 0.4777, 0.8546], ["Hf", 0.527, 0.1906, 0.5641], ["O", 0.567, 0.9415, 0.7363], ["O", 0.5205, 0.5298, 0.7687], ["Hf", 0.6567, 0.4302, 0.5575], ["Hf", 0.1893, 0.1234, 0.5592], ["O", 0.3908, 0.7763, 0.5779], ["O", 0.9392, 0.3197, 0.6561], ["Hf", 0.3127, 0.1742, 0.8313], ["O", 0.1736, 0.761, 0.7651], ["Hf", 0.6003, 0.2581, 0.6856], ["O", 0.0137, 0.5459, 0.7278], ["Hf", 0.8591, 0.1367, 0.8281], ["O", 0.9403, 0.6718, 0.7981], ["Hf", 0.6398, 0.5401, 0.7189], ["O", 0.6577, 0.843, 0.533], ["Hf", 0.3671, 0.0115, 0.6422], ["O", 0.0466, 0.8559, 0.8553], ["O", 0.4032, 0.587, 0.8795], ["O", 0.3632, 0.3958, 0.4993], ["Hf", 0.8049, 0.8882, 0.57], ["O", 0.9825, 0.7512, 0.9269], ["O", 0.7413, 0.8113, 0.6264], ["O", 0.869, 0.8885, 0.5019], ["O", 0.0717, 0.4409, 0.8116], ["O", 0.3445, 0.0134, 0.9645], ["O", 0.0688, 0.9832, 0.7258], ["Hf", 0.593, 0.2335, 0.8155], ["O", 0.1627, 0.1211, 0.988], ["Hf", 0.1467, 0.5658, 0.7777], ["O", 0.1823, 0.7345, 0.5171], ["Hf", 0.2475, 0.6274, 0.9099], ["Hf", 0.3811, 0.4005, 0.7553], ["O", 0.1761, 0.1996, 0.5026], ["O", 0.418, 0.2611, 0.9569], ["O", 0.3139, 0.5258, 0.7982], ["Hf", 0.6434, 0.8253, 0.6908], ["O", 0.5018, 0.3777, 0.5777], ["O", 0.8194, 0.746, 0.8645], ["Hf", 0.0962, 0.2316, 0.6507], ["O", 0.0433, 0.2282, 0.5794], ["O", 0.5606, 0.6587, 0.6757], ["O", 0.2683, 0.2943, 0.8809], ["O", 0.3176, 0.989, 0.5682], ["Hf", 0.8992, 0.0359, 0.7085], ["O", 0.0998, 0.2727, 0.9354], ["Hf", 0.9948, 0.6578, 0.8656], ["O", 0.9529, 0.5403, 0.5151], ["Hf", 0.4893, 0.9082, 0.5492], ["O", 0.9293, 0.2811, 0.8675], ["O", 0.2178, 0.1149, 0.6296], ["O", 0.1668, 0.6612, 0.8415], ["La", 0.1481, 0.5448, 0.6618], ["O", 0.6039, 0.5226, 0.5075], ["O", 0.2351, 0.4649, 0.7276], ["Hf", 0.7536, 0.6068, 0.8245], ["O", 0.7573, 0.4177, 0.9444], ["Hf", 0.397, 0.91, 0.9162], ["O", 0.9251, 0.7517, 0.5739], ["O", 0.5548, 0.9587, 0.8907], ["Hf", 0.0667, 0.6301, 0.5521], ["O", 0.6527, 0.2638, 0.5218], ["O", 0.5748, 0.2046, 0.7497], ["O", 0.2671, 0.809, 0.8918], ["Hf", 0.1759, 0.8416, 0.7037], ["O", 0.4832, 0.865, 0.6558], ["O", 0.8074, 0.6118, 0.6826], ["Hf", 0.8926, 0.8951, 0.8849], ["O", 0.8183, 0.3419, 0.5784], ["O", 0.2855, 0.6973, 0.687], ["O", 0.3538, 0.5463, 0.6145], ["Hf", 0.4374, 0.0699, 0.742], ["Hf", 0.7805, 0.3775, 0.8824], ["O", 0.2064, 0.3614, 0.6282], ["O", 0.2311, 0.8836, 0.6386], ["O", 0.8748, 0.5227, 0.865], ["Hf", 0.2179, 0.8407, 0.5736], ["Hf", 0.9735, 0.3815, 0.5545], ["O", 0.3088, 0.2084, 0.7593], ["O", 0.6069, 0.7035, 0.8302], ["O", 0.3238, 0.5005, 0.9508], ["O", 0.6286, 0.112, 0.9736], ["O", 0.4915, 0.3975, 0.7015], ["La", 0.6226, 0.899, 0.8106], ["O", 0.7648, 0.1521, 0.6878], ["O", 0.8172, 0.8833, 0.7096], ["O", 0.3934, 0.8755, 0.4896], ["O", 0.1546, 0.6942, 0.6035], ["O", 0.891, 0.3432, 0.4916], ["Hf", 0.2106, 0.8411, 0.8247], ["Hf", 0.8261, 0.1978, 0.6234], ["O", 0.0981, 0.9698, 0.5383], ["O", 0.5167, 0.0628, 0.5135], ["O", 0.4601, 0.1354, 0.6789], ["O", 0.3894, 0.7974, 0.8137], ["Hf", 0.1316, 0.1259, 0.7614], ["Hf", 0.6765, 0.0763, 0.9089], ["O", 0.8454, 0.9543, 0.8228], ["O", 0.1294, 0.2056, 0.8221], ["O", 0.9652, 0.0892, 0.6517]]}, "definitions": "The barrier for holes is the channel's valence edge less the insulator's, and that for electrons is the insulator's conduction edge less the channel's. By our own rule, the glass's valence edge passes over one filled level for every 20 anions, which in oxides usually puts it 0.2 to 0.7 eV under the highest, and with nitrogen can put it further. Its conduction edge passes over up to as many empty levels that are spread over fewer than ten atoms.", "run_times": ["r²SCAN and HSE06 on the channel's crystal in our DFT code (8 atoms): 46 s on 16 vCPUs (Intel Xeon).", "melt, quench and vibrations of the glass with PET-MAD, 6 runs (106 atoms): 1,339 to 1,938 s each on 4 vCPUs (AMD EPYC).", "r²SCAN relaxation of the glass in our DFT code, 6 runs (106 atoms): 173 to 441 s each on 16 vCPUs (AMD EPYC, Intel Xeon).", "levels of the glass in our DFT code, once with HSE06 and twice with dielectric-dependent PBE0, 6 runs (106 atoms): 516 to 2,639 s each on 16 vCPUs (AMD EPYC, Intel Xeon).", "melt and quench of the insulator on the channel with PET-MAD, 10 runs (224 atoms): 978 to 1,154 s each on 16 vCPUs (AMD EPYC, Intel Xeon).", "r²SCAN relaxation of the stack in our DFT code, 10 runs (224 atoms): 276 to 639 s each on 16 vCPUs (AMD EPYC, Intel Xeon)."]}